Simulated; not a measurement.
{"property": "capture of carriers at a defect's level", "host": "wurtzite GaN", "formula": "GaN", "space_group": "P6_3mc", "defect": "Cu on a site of Ga", "symbol": "Cu_Ga", "level": "(0/-1)", "series": ["Capture at the levels of Cu_Ga in wurtzite GaN", "Capture at the (0/-1) level of Cu_Ga in wurtzite GaN, alone and with a neighbouring defect", "Capture at the (0/-1) level of defects on a site of Ga in wurtzite GaN", "Capture at the (0/-1) level of Cu on a cation's site, in several hosts"], "method": "Every value is calculated by DFT, and not measured, in our plane-wave PAW DFT code. Each is under its method's name: the screened hybrid HSE06; DD-r²SCAN, which is r²SCAN with a share of 1/ε∞ = 0.184 of unscreened exact exchange; the middle-range hybrid HISS; or plain r²SCAN, whose gap is too narrow. The cell has 156 sites, on r²SCAN's lattice, with one mean-value k-point and smooth cutoffs centred on 480 eV (HSE06 and HISS) and 510 eV (DD-r²SCAN and r²SCAN). Each charge's start came from a search of many sites, shapes and spins in r²SCAN and HSE06. HSE06 relaxed those starts. To find two states that a downhill path joins, one charge's structure is then given the other charge and relaxed. Each method relaxed both states at those spins, and followed each along the line through the minima, with closed shells kept unpolarised. Lower electronic states were searched for at both minima's structures, and not at the other points. The points take a looser SCF tolerance than the default, which moved a test's energy by under 0.2 meV. Where the carrier leaves its orbital on the defect, the difference of the two curves is extended as a straight line. Levels have Kumagai and Oba's correction (Phys. Rev. B 89, 195205), and count from that method's own band edges. The ions beyond the cell are added, as a second vibration that a point charge displaces, to the relaxation energies, Huang–Rhys factors, light, barriers and cross-sections. Cross-sections follow Alkauskas, Yan and Van de Walle (Phys. Rev. B 90, 075202), on each method's anharmonic curves. All take HSE06's electron–phonon coupling with the bands within 26 meV of the edge, uncorrected for the cell's charge, and a point charge's Sommerfeld factor at HSE06's harmonic mean mass. That analysis is by our own code. There is no spin–orbit coupling, dispersion term, vibrational entropy or narrowing of the gap by vibrations.", "lab_check": {"result": "This kind missed most of the marks that were set before it was compared with measurements. Only its levels passed. The figures are HSE06's, mostly for Si, Ge and GaN, and no gate oxide or silicon nitride was checked.", "levels": "Passed in HSE06 and DD-r²SCAN, and missed in the other two. 55 of 57 were found, and missed by 0.13 eV on average (10% of the gap), and by up to 0.67. DD-r²SCAN's missed by 0.13, HISS's by 0.18 and r²SCAN's by 0.28. Differences within a host missed by 0.14 eV, which is 90% of their mean size, though those over 0.2 eV had the right sign in 93% of pairs. The only three in oxides (Ga₂O₃ and ZnO) were all about 0.4 eV too shallow (34 to 71% of their depth). HSE06's gaps of GaN and AlN are 8% too narrow, and the other hybrids' 5 to 16% too wide. Oxides' gaps may be further off.", "relaxation_energies": "Missed. 20 were too large by 0.17 eV on average (53% of the measured mean), as an offset and not a factor, and the other hybrids' were larger still. In GaN about 0.07 eV of that comes from how the measured ones are defined. Changes within a host were good to 28%, and those over 0.1 eV had the right sign in 96% of pairs. Ten phonon energies were 37% too low, largely as they leave out the ions beyond the cell.", "light": "Missed. All 16 energies were too low, by 0.45 eV on average (17%; DD-r²SCAN's missed by 12% and HISS's by 11%) and by up to 1.3 in ZnO, though changes over 0.2 eV within a host all had the right sign. Ten widths in GaN were within 11% on average, but their order was unreliable.", "cross_sections": "Missed badly. 30 of 44 got a value. The 16 that release under three times their relaxation energy were off by a median factor of 10, and by up to 10⁵. The other 14 were off by a median factor of about 6,000, and by up to 10¹⁰ or more, nearly all too low, as were all 7 at attractive centres.", "barriers": "Missed. The cross-sections' own had a value for only 11, which missed by 0.02 eV on average, or as much as their size. Of the 16 classical barriers on the curves, 8 were under 0.1 eV, and the rest were 0.12 to 2.3 eV. So a high barrier or a small cross-section here doesn't show that the real capture is slow."}, "known_error": "A random sample, of 69 levels of 25 defects, was repeated in HSE06 in a cell about twice as large, at one k-point. In gaps over 2 eV the levels moved by 0.3% of the gap on average, the relaxation energies by 1.5% of their mean and the barriers by 5% of theirs. In narrower gaps those were 1.3%, 7% and 27%, the last mostly in a few cases. Cross-sections typically moved under twofold, but at worst by over 10⁵ (in Ge). By the later, fuller set of those repeats, about one in nine distances between the minima, and one in seven Huang–Rhys factors, moved by 10% or more. Searching 26 crossings in all coordinates changed their barriers by about 20% of their mean, and lowered 5 by over 0.1 eV. In a small cell, VASP's HSE06 repeated 172 sums of the two relaxation energies to 0.3% of their mean in the wider gaps, and to 0.5% in the narrower. In one more it ended in another electronic state, and was 55% higher. A barrier that rests on an extended curve is rough. Searching 47 defects again, with three times the random moves, found a state that was over 0.1 eV lower at 5 of their 154 stable charges (3%), all in oxides.", "definitions": "Q is the mass-weighted distance along the straight line from the higher charge's minimum (x = 0) to the lower's (x = 1). A charge's relaxation energy is its energy at the other's structure above its own minimum. Its phonon energy is from the cell's curvature along Q about that minimum, and its Huang–Rhys factor counts the phonons in its relaxation. A barrier on the curves is the least classical energy at which the two states meet, with the carrier at its band's edge. Tunnelling or a crossing off the line can make a real activation energy far lower, and a repulsive centre's field adds to it. Marcus's is (released − λ)²/4λ, for the mean relaxation energy λ, where the two are within twofold. A capture is inverted if it releases more than the final charge's relaxation energy. Light's energies are vertical ones, between the level and that band's edge. They're given where they lie in the gap and both charges keep the carrier on the defect, and don't show that it glows. A width is at half height, for a Gaussian. It takes one vibration along the line for all those in the cell, and so is narrower than they would give wherever soft and stiff ones both take part. A cross-section is for direct capture by many phonons alone, into one final structure, and is the coefficient over √(3kT/m), with the density-of-states mass. It leaves out capture through excited or hydrogen-like states, other vibrations, Auger capture and light, so a real one can be far larger. The carrier is taken to be in its band, though many oxides trap holes by themselves. A host's atom between the sites, with an empty site beside it, has sometimes just swung aside by about 1 Å, with its bonds whole. A small v is a vacancy.", "notes_with_values_in_HSE06_unless_they_name_another_method": ["Some of these results are doubtful; see the notes after them."], "band_gap_eV": {"HSE06": 3.21, "DD-r²SCAN": 3.69, "HISS": 4.06, "r²SCAN": 2.36}, "level_above_valence_band_eV": {"HSE06": 1.0, "DD-r²SCAN": 1.26, "HISS": 1.1, "r²SCAN": 0.93}, "distance_between_the_minima_u½Å": {"HSE06": 1.22, "DD-r²SCAN": 1.19, "HISS": 2.49, "r²SCAN": 1.16}, "longest_move_of_an_atom_Å": {"HSE06": 0.09, "DD-r²SCAN": 0.09, "HISS": 0.25, "r²SCAN": 0.08}, "part_of_each_relaxation_energy_from_ions_beyond_the_cell_eV": 0.14, "states": [{"charge": 0, "net_spin_μB": 2, "structure_in_HSE06": "One Cu lies on a 4-fold site of Ga, with 4 N at 1.96 to 1.98 Å.", "relaxation_energy_eV": {"HSE06": 0.42, "DD-r²SCAN": 0.43, "HISS": 0.5, "r²SCAN": 0.35}, "phonon_energy_meV": {"HSE06": 40, "DD-r²SCAN": 42, "HISS": 24, "r²SCAN": 36}, "Huang_Rhys_factor": {"HSE06": 8.4, "DD-r²SCAN": 8.5, "HISS": 16.0, "r²SCAN": 7.2}}, {"charge": -1, "net_spin_μB": 1, "structure_in_HSE06": "One Cu lies on a 4-fold site of Ga, with 4 N at 1.95 to 2.04 Å.", "relaxation_energy_eV": {"HSE06": 0.45, "DD-r²SCAN": 0.47, "HISS": 0.76, "r²SCAN": 0.37}, "phonon_energy_meV": {"HSE06": 42, "DD-r²SCAN": 43, "HISS": 32, "r²SCAN": 38}, "Huang_Rhys_factor": {"HSE06": 8.8, "DD-r²SCAN": 9.0, "HISS": 21.0, "r²SCAN": 7.5}}], "electron_capture": {"reaction": "Cu_Ga(0) + e⁻ → Cu_Ga(-1)", "centre": "neutral", "energy_released_eV": {"HSE06": 2.21, "DD-r²SCAN": 2.43, "HISS": 2.96, "r²SCAN": 1.43}, "barrier_rests_on_an_extended_curve_in": "HSE06, DD-r²SCAN and r²SCAN", "Marcus's_barrier_eV": {"HSE06": 1.85, "DD-r²SCAN": 2.18, "HISS": 2.16, "r²SCAN": 0.8}, "emitted_light_eV": {"HSE06": 1.77, "DD-r²SCAN": 1.96, "HISS": 2.2, "r²SCAN": 1.06}, "its_width_at_0_K_eV": {"DD-r²SCAN": 0.39, "HISS": 0.42}, "absorbed_light_that_frees_the_carrier_eV": {"HSE06": 2.63, "DD-r²SCAN": 2.86, "HISS": 3.46, "r²SCAN": 1.78}, "doubts_on_the_cross_section": "In HSE06 the capture releases over three times its relaxation energy, where one vibration gives far too little, and other routes usually take over.", "direct_multiphonon_cross_section_at_300_K_cm²": {"HSE06": "under 1e-24", "DD-r²SCAN": "under 1e-24", "HISS": "under 1e-24", "r²SCAN": 6.7e-22}, "in_HSE06": {"coupling_eV_per_u½Å": 0.0061, "coupling_taken_at": "Cu_Ga(-1)", "Sommerfeld_factor_at_300_K": 1.0}}, "hole_capture": {"reaction": "Cu_Ga(-1) + h⁺ → Cu_Ga(0)", "centre": "attractive", "energy_released_eV": {"HSE06": 1.0, "DD-r²SCAN": 1.26, "HISS": 1.1, "r²SCAN": 0.93}, "barrier_rests_on_an_extended_curve_in": "HSE06, DD-r²SCAN, HISS and r²SCAN", "barrier_on_the_curves_eV": {"HISS": "0.1 to 0.4, by where the extension begins"}, "Marcus's_barrier_eV": {"HSE06": 0.19, "DD-r²SCAN": 0.37, "HISS": 0.09, "r²SCAN": 0.23}, "emitted_light_eV": {"HSE06": 0.59, "DD-r²SCAN": 0.83, "HISS": 0.6, "r²SCAN": 0.59}, "its_width_at_0_K_eV": {"HSE06": 0.35, "DD-r²SCAN": 0.36, "r²SCAN": 0.33}, "absorbed_light_that_frees_the_carrier_eV": {"HSE06": 1.45, "DD-r²SCAN": 1.73, "HISS": 1.86, "r²SCAN": 1.31}, "doubts_on_the_cross_section": "An attractive centre often captures much faster through its hydrogen-like states.", "direct_multiphonon_cross_section_at_300_K_cm²": {"HSE06": 1.8e-15, "DD-r²SCAN": 8.7e-17, "r²SCAN": 1.1e-15}, "its_range_among_the_hybrids_in_decades": 1.3, "in_HSE06": {"coupling_eV_per_u½Å": 0.11, "coupling_taken_at": "Cu_Ga(-1)", "Sommerfeld_factor_at_300_K": 12.0, "coefficient_at_300_K_cm³_per_s": 1.8e-08, "cross_section_cm²": {"150 K": 1.7e-15, "450 K": 2.6e-15}, "its_activation_energy_near_300_K_eV": 0.02}}, "agreement_between_methods": {"the_level_lies": {"in the gap's lower half": "HSE06, DD-r²SCAN, HISS and r²SCAN"}, "the_lower_barrier_on_the_curves_is": {"the hole's": "HSE06, DD-r²SCAN and r²SCAN"}, "the_electron's_capture_is": {"inverted": "HSE06, DD-r²SCAN, HISS and r²SCAN"}, "the_hole's_capture_is": {"inverted": "HSE06, DD-r²SCAN, HISS and r²SCAN"}, "range_of_λ_among_the_hybrids_as_percent_of_its_mean": 39}, "atoms_in_HSE06": {"orbital_that_takes_the_carrier": "By Löwdin's projections at x = 0.5 and one k-point, which can make like atoms differ, it has 36% on Cu1 (mostly d), 26% on N3 (mostly p) and 15% on N1 (mostly p), and 3% on the half of the atoms that is furthest from the defect.", "bonds_and_near_distances_that_change_most_Å_from_0_to_-1": ["N1–N3 3.19 → 3.34", "N1–Cu1 1.957 → 2.045", "N2–Cu1 1.972 → 2.044", "N3–Cu1 1.983 → 2.040", "N3–Ga3 1.954 → 1.898", "Ga1–N1 1.953 → 1.897", "Ga2–N3 1.963 → 1.918"], "columns": "atom | place at x = 0, in Å from the defect's middle | move to x = 1, in Å | moments at x = 0 and 1, in μB | Bader charges likewise", "nearest_atoms": ["Cu1 | 0.00 0.00 0.00 | -0.03 -0.04 0.06 | 0.86 0.73 | 1.07 1.01", "N1 | 1.57 -1.01 -0.59 | 0.07 0.01 -0.03 | 0.21 0.03 | -1.56 -1.67", "N2 | -0.05 1.87 -0.62 | 0.02 0.01 0.00 | 0.08 0.03 | -1.65 -1.67", "N3 | -1.62 -0.98 -0.60 | -0.08 -0.03 -0.01 | 0.28 0.03 | -1.50 -1.66", "N4 | -0.02 -0.05 1.98 | -0.01 0.01 0.03 | 0.28 0.12 | -1.50 -1.60", "Ga1 | 3.14 -0.04 0.04 | 0.01 -0.01 -0.01 | 0.01 0.00 | 1.69 1.69", "Ga2 | -1.61 -0.95 -2.56 | -0.02 -0.01 0.03 | 0.01 0.01 | 1.69 1.68", "Ga3 | -3.20 -0.02 0.04 | -0.01 -0.03 -0.01 | 0.01 0.00 | 1.69 1.69"]}, "curves_in_HSE06": {"columns": "x | Q in u½Å | the cell's energy in eV above its own minimum, of Cu_Ga(0) | of Cu_Ga(-1). Brackets mark a point that the curve leaves out, as one charge's electrons are changing their state there or before it, and a dash one that wasn't obtained.", "points": ["-2.97 | -3.62 | 2.600 | (4.208)", "-2.19 | -2.67 | 1.402 | (2.702)", "-1.44 | -1.76 | 0.605 | (1.583)", "-0.71 | -0.86 | 0.144 | (0.787)", "0.00 | 0.00 | 0.000 | (0.302)", "0.25 | 0.30 | 0.017 | 0.173", "0.50 | 0.61 | 0.069 | 0.077", "0.75 | 0.91 | 0.154 | 0.019", "1.00 | 1.22 | 0.272 | 0.000", "1.67 | 2.04 | (0.675) | 0.140", "2.39 | 2.92 | – | 0.599", "3.13 | 3.82 | – | 1.398", "3.92 | 4.77 | – | 2.596"]}, "host_crystal": {"primitive_cell_Å": ["3.1839 0.0000 0.0000", "-1.5920 2.7574 0.0000", "0.0000 0.0000 5.1846"], "supercell_matrix": [[3, -1, 1], [-2, -3, 2], [1, -2, -2]], "nearest_image_Å": 12.6, "means_over_directions_in_r²SCAN": {"optical_permittivity": 5.43, "static_permittivity": 9.95, "mean_longitudinal_optical_phonon_meV": 91}, "masses_of_one_band_and_valley_in_HSE06": {"electron": {"density_of_states": 0.2, "harmonic_mean": 0.2}, "hole": {"density_of_states": 1.4, "harmonic_mean": 0.51}}}, "notes_on_the_results": {"notes_with_values_in_HSE06_unless_they_name_another_method": ["In HSE06, HISS and r²SCAN the carrier changes its orbital on the defect between the minima. The curves keep to one orbital, so barriers beyond that change are less sure.", "In HISS the range of the hole's barrier includes an extension from a point at which two orbitals seem to mix, which tends to be too high."]}, "run_times": ["HSE06 relaxation and search for lower electronic states in our DFT code, 3 runs (156 atoms): 37 to 64 s each on one H200.", "HSE06 in our DFT code: both charges' relaxations, the points of both curves, and the searches for lower electronic states (156 atoms): 357 s on one H200.", "HSE06 relaxation of the perfect supercell, and band edges in the primitive cell, in our DFT code (156 atoms): 19 s on one H200.", "HSE06 electron–phonon couplings with the band edges in our DFT code (156 atoms): 189 s on one H200.", "DD-r²SCAN in our DFT code: both charges' relaxations, the points of both curves, and the searches for lower electronic states (156 atoms): 336 s on one H200.", "DD-r²SCAN relaxation of the perfect supercell, and band edges in the primitive cell, in our DFT code (156 atoms): 17 s on one H200.", "HISS in our DFT code: both charges' relaxations, the points of both curves, and the searches for lower electronic states (156 atoms): 387 s on one H200.", "HISS relaxation of the perfect supercell, and band edges in the primitive cell, in our DFT code (156 atoms): 28 s on one H200.", "r²SCAN in our DFT code: both charges' relaxations, the points of both curves, and the searches for lower electronic states (156 atoms): 1,294 s on 32 vCPUs (AMD EPYC).", "r²SCAN relaxation of the perfect supercell, and band edges in the primitive cell, in our DFT code (156 atoms): 12 s on one H200."]}